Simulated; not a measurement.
{"formula": "SrTi4(AsO4)6", "space_group": "R-3", "property": "dielectric response", "method": {"name": "r²SCAN perturbation theory, at 0 K", "program": "dft", "known_error": "In our tests against measurements, in r²SCAN, electronic permittivities under 5, in transition metals' compounds, were typically 10% off (4 crystals), and static ones under 20 were 4% off (85, mostly measured at room temperature)."}, "notes": ["The indices and the reflectance, at normal incidence, hold well below the gap and above the vibrations, and the polarisability is by Clausius and Mossotti's relation. A single permittivity is a mean over directions, and the single index and the reflectance follow from the mean electronic permittivity. The principal indices are listed lowest first, and the birefringence is their spread.", "Tensors have x along a and y in the plane of a and b, and a Born tensor is that of the atom at its site's listed position, with a row for each direction of the field. An element's sites are numbered in the structure's order.", "The listed frequencies are harmonic, at Γ and transverse, with each degenerate set given once. Stability away from Γ wasn't calculated.", "The remaining notes are on the crystal's structure and ground state.", "In a wide-gap oxide of Ti, V, Nb, Ta, Mo or W, the gap in r²SCAN is typically 0 to 15% below the measured edge of absorption, by our tests."], "values": {"static_permittivity": 17.3, "electronic_permittivity": 3.73, "ionic_permittivity": 13.5, "refractive_index": 1.93, "principal_refractive_indices": [1.931, 1.931, 1.936], "birefringence": 0.005, "reflectance_below_the_gap": 0.101, "electronic_polarisability_Å3_per_formula_unit": 56.1, "static_permittivity_tensor": [[18.9, 0, 0], [0, 18.9, 0], [0, 0, 13.9]], "electronic_permittivity_tensor": [[3.73, 0, 0], [0, 3.73, 0], [0, 0, 3.75]], "born_charges_e": [{"site": "Sr", "mean": 2.69, "tensor": [[2.38, -0.08, 0], [0.08, 2.38, 0], [0, 0, 3.31]]}, {"site": "Ti1", "mean": 6.07, "tensor": [[5.79, -0.33, 0], [0.33, 5.79, 0], [0, 0, 6.63]]}, {"site": "Ti2", "mean": 5.94, "tensor": [[6.1, -1.2, 0], [1.2, 6.1, 0], [0, 0, 5.62]]}, {"site": "As", "mean": 4.46, "tensor": [[4.53, 0.27, 0.83], [-0.96, 4.58, -0.31], [0.79, 0.75, 4.29]]}, {"site": "O1", "mean": -2.23, "tensor": [[-1.5, 0.78, -0.89], [0.93, -2.54, 1.56], [-0.91, 1.3, -2.65]]}, {"site": "O2", "mean": -2.3, "tensor": [[-2.05, 1.13, -0.48], [1.09, -2.63, 0.8], [-0.67, 1.06, -2.22]]}, {"site": "O3", "mean": -2.33, "tensor": [[-1.4, 0.84, 0.45], [0.88, -3.83, -1.46], [0.57, -1.43, -1.74]]}, {"site": "O4", "mean": -2.06, "tensor": [[-1.51, 0.46, 0.46], [0.5, -2.37, -1.07], [0.52, -1.12, -2.3]]}], "infrared_active_frequencies_cm-1": [51, 96, 109, 134, 143, 173, 210, 223, 227, 240, 254, 255, 269, 291, 296, 316, 321, 370, 381, 388, 395, 432, 436, 463, 464, 510, 787, 796, 800, 821, 918, 922, 984, 1002], "permittivity_that_each_adds": [2.89, 0.35, 0.0, 0.0, 0.63, 0.08, 1.07, 0.47, 0.35, 0.04, 0.65, 1.6, 0.36, 0.16, 0.32, 1.02, 0.95, 0.2, 0.3, 0.22, 0.02, 0.43, 0.03, 0.05, 0.06, 0.03, 0.64, 0.33, 0.1, 0.16, 0.0, 0.01, 0.0, 0.02], "other_optical_frequencies_cm-1": [73, 122, 129, 129, 133, 153, 166, 185, 196, 199, 251, 262, 280, 289, 321, 336, 349, 358, 366, 400, 402, 423, 455, 482, 493, 540, 788, 796, 808, 822, 827, 923, 953, 991], "highest_polar_longitudinal_frequency_cm-1": 1031}, "structure": {"cell": {"a": 8.558, "c": 23.295}, "sites": [["Sr", "3a", 0, 0, 0], ["Ti", "6c", 0, 0, 0.1465], ["Ti", "6c", 0, 0, 0.3551], ["As", "18f", 0.002, 0.2814, 0.748], ["O", "18f", 0.0138, 0.821, 0.1889], ["O", "18f", 0.0237, 0.1866, 0.0883], ["O", "18f", 0.087, 0.2161, 0.399], ["O", "18f", 0.0934, 0.2154, 0.6962]], "relaxed_in": "r²SCAN", "starting_structure": "a guess, made by putting other elements into another crystal's structure, and relaxing or resizing it with learned potentials"}, "ground_state": {"method": "r²SCAN", "program": "dft", "energy_above_hull_meV_per_atom": 0, "magnetic_order": "none"}, "notes_on_the_results": {"notes": ["Of the 13.5 that the ions add to the mean permittivity, 2.89 comes from the vibration at 51 cm⁻¹ (kinetic energy 68% Sr and 24% O) and 1.60 from that at 255 cm⁻¹ (70% O, 20% As and 10% Ti). The polar vibrations' mean frequency, weighted by what each adds and taken over inverse squares, is 102 cm⁻¹.", "The lowest optical vibration's kinetic energy is 68% Sr and 24% O, and the highest one's 89% O.", "The structure's symmetry forbids piezoelectricity."]}, "run_times": {"this_property": ["r²SCAN DFPT Γ-point phonons, permittivity and Born charges with their ground state (35 atoms, 25 k-points, further k-points of its own for the field's response): 71 s on 16 vCPUs (AMD EPYC)."]}}